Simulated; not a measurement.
{"formula": "Mg3PN", "space_group": "P4/mbm", "property": "refractive index and optical absorption", "method": {"name": "r²SCAN by independent particles, moved to HSE06's gap, without excitons, local fields, phonons or spin–orbit coupling", "program": "dft", "known_error": "In our tests on 54 crystals with direct gaps over 1.2 eV, it missed the refractive index measured below the gap by 3% on average, while Abbe numbers were about a quarter too high, and absorption near the edge was often only half the measured."}, "notes": ["The onsets share the error of HSE06's gap. In our tests on 150 semiconductors to which it gave 1 to 4 eV, HSE06 missed the measured gap by 0.3 eV on average, and was up to about 1 eV too narrow in ionic ones.", "The remaining notes are on the crystal's structure and ground state.", "The gap in r²SCAN is typically 20 to 30% too narrow, by our tests."], "values": {"refractive_index_at_long_wavelengths": 2.74, "electronic_permittivity": 7.49, "refractive_index_at_589_nm": 3.01, "refractive_index_at_589_nm_by_polarisation": {"across c": 3.0, "along c": 3.03}, "birefringence_at_long_wavelengths": 0.025, "birefringence_at_589_nm": 0.029, "abbe_number": null, "onset_of_direct_absorption_at_1_per_μm_eV": 2.4, "onset_above_band_gap_eV": 0.11, "onset_of_direct_absorption_at_10_per_μm_eV": 3.17, "direct_absorption_at_589_nm_per_μm": 0, "efficiency_of_an_ideal_solar_cell_0.5_μm_thick_by_direct_absorption_percent": 14.0}, "structure": {"cell": {"a": 5.858, "c": 4.184}, "sites": [["Mg", "2a", 0, 0, 0], ["Mg", "4h", 0.2059, 0.7059, 0.5], ["P", "2d", 0, 0.5, 0], ["N", "2b", 0, 0, 0.5]], "relaxed_in": "r²SCAN", "starting_structure": "a calculated one from the Open Quantum Materials Database"}, "ground_state": {"method": "r²SCAN", "program": "dft", "energy_above_hull_meV_per_atom": 0, "magnetic_order": "none"}, "notes_on_the_results": {"notes": ["Every transition is moved up by 0.31 eV, which makes the least direct gap 2.28 eV, as in HSE06. That is also its band gap.", "The transition across r²SCAN's least direct gap, at Γ, is allowed: its Kane energy 2|p|²/m is 1.31 eV, as a mean over polarisations (2.0 across c and 0.00 along c). Several states lie at each end, and the Kane energy is summed over those at one end.", "Some polarisation reaches 1 per μm at 2.35 eV, and at 2.53 eV all of them do, a spread of 0.18 eV. By axis, it is first reached at 2.35 eV across c and 2.53 eV along c.", "Up to 9 eV, the mean ε₂, smoothed, has peaks of 15 at 4.7 eV and 12 at 6.2 eV.", "The mean index rises by 0.2927 from 656 to 486 nm, for an Abbe number of 6.9, which doesn't count, since the crystal absorbs at or near those wavelengths.", "Sunlight (AM1.5G) offers 9.2 mA/cm² above the band gap of 2.28 eV, of which a film 500 nm thick on a mirror, with no reflection at its front, absorbs 7.7. With only the radiative loss of a perfect absorber with that gap, a film's efficiency would be 14.0%."]}, "run_times": {"this_property": ["HSE06 single point (10 atoms, 64 k-points): 9 s on 16 vCPUs (AMD EPYC).", "r²SCAN single point with independent-particle optics, 2 runs (10 atoms, 175 k-points): 7 s (1 k-point for the optics, 15 empty bands) and 95 s (32 empty bands) on 4 vCPUs (AMD EPYC).", "Together these used 9.2 vCPU-minutes."]}}